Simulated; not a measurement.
{"series": "Core levels of the products of the adsorption of the compounds MEt3 on bare β-Ga₂O₃(010)", "what_changes": "the central atom M", "about": "These values are gathered from the members' own records, and the series may have further members that aren't given here. A pair of members is compared in the methods that have both. The methods disagree on it if two put it in opposite orders, each by more than any stated margin, and it's otherwise too close to tell if one is within that margin. Signs are counted likewise. A percentage is null where the mean size is within the margin. Agreement between methods doesn't show that they're right.", "quantities": [{"quantity": "shift of the named atom's line from the free molecule's, in eV", "methods_and_checks": ["Plane-wave PAW DFT in VASP 6.6.1, as the difference of total energies with and without a core hole, corrected on a surface for the hole's periodic images. Each functional takes the same structure, which r²SCAN+rVV10 in our DFT code relaxed, mostly from a learned potential's proposal. Each element's binding energies are tied to one measured line, so the functionals' agreement on their size shows little, and it's their changes between members that test them. The runs have a frozen core, and on our test molecules r²SCAN's 2p shifts of Al, Si, P and S were on average 6 to 7% larger than all-electron PySCF's, by up to 0.6 eV, and some metals' were off by as large a share or more. A small shift whose initial- and final-state parts nearly cancel can be off by a larger one. A member with unlike atoms of an element gives the sort that its note names. Unless the quantity names an element, that atom can be of another element from one member to the next, as the one that binds comes first. Outside metals each face has its own zero, its vacuum level, so a change of binding energy between faces includes that of their potentials, and spectra wouldn't show it as it stands. Members can differ in their site and coverage, and their own records have the known errors."], "members": [{"member": "AlEt3", "note": "2p3/2 of Al in C4H10Al, bonded to 2 C, and to 2 O of the surface; counted from free AlEt3's Al bonded to 3 C; its sort is unchecked against measurements", "r²SCAN": 1.02, "HSE06": 1.02, "PBEsol": 0.87}, {"member": "GaEt3", "note": "2p3/2 of Ga in C4H10Ga, bonded to 2 C, and to 2 O of the surface; counted from free GaEt3's Ga bonded to 3 C; its sort is unchecked against measurements", "r²SCAN": 0.12, "HSE06": 0.14, "PBEsol": 0.07}], "agreement": {"margin": 0.1, "all methods": {"on_each_member's_sign": {"agree": 1, "disagree": 0, "too_close_to_tell": 1}, "on_each_pair's_order": {"agree": 1, "disagree": 0}}, "HSE06 against r²SCAN": {"on_each_member's_sign": {"agree": 2, "disagree": 0}, "on_each_pair's_order": {"agree": 1, "disagree": 0}, "mean_difference": 0.01, "mean_absolute_difference_as_percent_of_the_mean_size": 1.8, "mean_absolute_difference_in_changes_between_members_as_percent_of_their_mean_size": 2.2}, "PBEsol against r²SCAN": {"on_each_member's_sign": {"agree": 1, "disagree": 0, "too_close_to_tell": 1}, "on_each_pair's_order": {"agree": 1, "disagree": 0}, "mean_difference": -0.1, "mean_absolute_difference_as_percent_of_the_mean_size": 17.5, "mean_absolute_difference_in_changes_between_members_as_percent_of_their_mean_size": 11.1}}}, {"quantity": "C 1s binding energy from the clean face's vacuum level, in eV", "methods_and_checks": ["Plane-wave PAW DFT in VASP 6.6.1, as the difference of total energies with and without a core hole, corrected on a surface for the hole's periodic images. Each functional takes the same structure, which r²SCAN+rVV10 in our DFT code relaxed, mostly from a learned potential's proposal. Each element's binding energies are tied to one measured line, so the functionals' agreement on their size shows little, and it's their changes between members that test them. The runs have a frozen core, and on our test molecules r²SCAN's 2p shifts of Al, Si, P and S were on average 6 to 7% larger than all-electron PySCF's, by up to 0.6 eV, and some metals' were off by as large a share or more. A small shift whose initial- and final-state parts nearly cancel can be off by a larger one. A member with unlike atoms of an element gives the sort that its note names. Unless the quantity names an element, that atom can be of another element from one member to the next, as the one that binds comes first. Outside metals each face has its own zero, its vacuum level, so a change of binding energy between faces includes that of their potentials, and spectra wouldn't show it as it stands. Members can differ in their site and coverage, and their own records have the known errors."], "members": [{"member": "AlEt3", "note": "1s of C in C2H5, bonded to 2 H and C, and to Ga of the surface; its sort is unchecked against measurements", "r²SCAN": 289.4, "HSE06": 289.4, "PBEsol": 289.5}, {"member": "GaEt3", "note": "1s of C in C2H5, bonded to 2 H and C, and to Ga of the surface; its sort is unchecked against measurements", "r²SCAN": 289.39, "HSE06": 289.39, "PBEsol": 289.5}], "agreement": {"margin": 0.1, "all methods": {"on_each_member's_sign": {"agree": 2, "disagree": 0}, "on_each_pair's_order": {"agree": 0, "disagree": 0, "too_close_to_tell": 1}}, "HSE06 against r²SCAN": {"on_each_member's_sign": {"agree": 2, "disagree": 0}, "on_each_pair's_order": {"agree": 0, "disagree": 0, "too_close_to_tell": 1}, "mean_difference": 0.0, "mean_absolute_difference_as_percent_of_the_mean_size": 0.0, "mean_absolute_difference_in_changes_between_members_as_percent_of_their_mean_size": null}, "PBEsol against r²SCAN": {"on_each_member's_sign": {"agree": 2, "disagree": 0}, "on_each_pair's_order": {"agree": 0, "disagree": 0, "too_close_to_tell": 1}, "mean_difference": 0.105, "mean_absolute_difference_as_percent_of_the_mean_size": 0.0, "mean_absolute_difference_in_changes_between_members_as_percent_of_their_mean_size": null}}}, {"quantity": "shift from the substrate's own line, of a surface atom that the species has changed, in eV", "methods_and_checks": ["Plane-wave PAW DFT in VASP 6.6.1, as the difference of total energies with and without a core hole, corrected on a surface for the hole's periodic images. Each functional takes the same structure, which r²SCAN+rVV10 in our DFT code relaxed, mostly from a learned potential's proposal. Each element's binding energies are tied to one measured line, so the functionals' agreement on their size shows little, and it's their changes between members that test them. The runs have a frozen core, and on our test molecules r²SCAN's 2p shifts of Al, Si, P and S were on average 6 to 7% larger than all-electron PySCF's, by up to 0.6 eV, and some metals' were off by as large a share or more. A small shift whose initial- and final-state parts nearly cancel can be off by a larger one. A member with unlike atoms of an element gives the sort that its note names. Unless the quantity names an element, that atom can be of another element from one member to the next, as the one that binds comes first. Outside metals each face has its own zero, its vacuum level, so a change of binding energy between faces includes that of their potentials, and spectra wouldn't show it as it stands. Members can differ in their site and coverage, and their own records have the known errors."], "members": [{"member": "AlEt3", "note": "2p3/2 of surface Ga bonded to 3 O, and to C of the species; its sort is unchecked against measurements", "r²SCAN": -0.31, "HSE06": -0.37, "PBEsol": -0.25}, {"member": "GaEt3", "note": "2p3/2 of surface Ga bonded to 3 O, and to C of the species; its sort is unchecked against measurements", "r²SCAN": -0.47, "HSE06": -0.53, "PBEsol": -0.39}], "agreement": {"margin": 0.1, "all methods": {"on_each_member's_sign": {"agree": 2, "disagree": 0}, "on_each_pair's_order": {"agree": 1, "disagree": 0}}, "HSE06 against r²SCAN": {"on_each_member's_sign": {"agree": 2, "disagree": 0}, "on_each_pair's_order": {"agree": 1, "disagree": 0}, "mean_difference": -0.06, "mean_absolute_difference_as_percent_of_the_mean_size": 15.4, "mean_absolute_difference_in_changes_between_members_as_percent_of_their_mean_size": 0.0}, "PBEsol against r²SCAN": {"on_each_member's_sign": {"agree": 2, "disagree": 0}, "on_each_pair's_order": {"agree": 1, "disagree": 0}, "mean_difference": 0.07, "mean_absolute_difference_as_percent_of_the_mean_size": 17.9, "mean_absolute_difference_in_changes_between_members_as_percent_of_their_mean_size": 12.5}}}]}